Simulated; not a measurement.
{"compound": "Cr(CH2SiMe3)4", "formula": "C16H44CrSi4", "g_per_mol": 400.9, "ligands_with_charges_guessed_from_their_bond_lengths": {"CH2SiMe3": "C[Si](C)(C)[CH2-], bound by 1 C"}, "crystal": "The start is a measured structure (at 203 K, Schulzke et al., 2002, doi:10.1021/om020237z; COD 4076887). Some of its sites were disordered, and only one of each was kept. As it's used here, it's in C2/c and is made of molecules, with 2 C16H44CrSi4 in a primitive cell.", "method": "Plane-wave PAW DFT in VASP 6.6.1, at 520 eV, without spin–orbit coupling. rev-vdW-DF2 relaxed the crystal, with its cell and in its starting symmetry unless a mode at Γ proved clearly unstable, and the free molecule. r²SCAN-D4, r²SCAN+rVV10 and, in all but the dearest crystals, PBE0-D4 are single points on those structures. The compound is taken to stay this crystal and to evaporate whole: melting, other crystal forms, the loss of a ligand and decomposition weren't calculated, so a value doesn't show that it can be sublimed. Each molecule is in a cube that keeps it over 9 Å from its images, with a dipole correction. The crystal's k-mesh is 2×2×1 for its energies, in a primitive cell of 8.9×10.0×16.2 Å, and repeats over at least 10.5 Å for its relaxation. PBE0's exact exchange is cut off at 7 Å in both phases. No larger or smaller molecule was tried in the vapour. Its vibrations weren't calculated, so it has no vapour pressure, and the crystal's stability is untested.", "known_errors": ["In a check against measurements, rev-vdW-DF2 met our marks for enthalpies and temperatures, but missed our mark for changes between like compounds. They're mostly halides, carbonyls, cyclopentadienyls and β-diketonates, with no amide or alkoxide. Some vibrations, single points and gases' shapes were redone after its first scores.", "On 69 measured crystals the enthalpy's mean error was 13% in rev-vdW-DF2, 13% in r²SCAN-D4, 19% in r²SCAN+rVV10 and 11% in PBE0-D4, with biases of +8%, +3%, +17% and +3%. Part of that is the measurements', as two of one compound differ by 13% on average, in the 39 that have several. In rev-vdW-DF2 the change between 92 like pairs was off by 14 kJ/mol (81% of its mean size), with the right sign in 40 of the 53 changes of 10 kJ/mol or more.", "On 29, the kelvins at which a measured pressure is reached were off by 8%, 12%, 8% and 12%, in that order of methods, and the pressures by a mean 1.0, 1.6, 1.0 and 1.7 powers of ten. For the 16 metal-organics, hypothetical packings included, log10 of the calculated pressure over the measured one averaged +1.2, +1.9, +0.1 and +2.4, and 9 M(acac)3's entropies of sublimation were 12 to 20% too high, which r²SCAN+rVV10's high enthalpies offset.", "Hypothetical packings were off by 24% in 25 enthalpies and 15% in 6 temperatures, in rev-vdW-DF2. The worst temperature, ZrBr4's, was off by -44%.", "A second DFT program, our DFT code, repeated 44 early crystals' static energies on the same structures. It differed by a mean 1.5% in r²SCAN+rVV10, but was always lower in rev-vdW-DF2: by 4 to 7% for compounds with carbon, and by up to 18% for halides.", "In small crystals, 680 eV (six tested) or finer grids (five) moved the static energies by 0.6% at most. Another 3 Å on the least vacuum and the mesh's least repeat (eleven) moved them by up to 0.3%, or 2% in SbI3. A larger cell for the vibrations moved six crystals' entropies by up to 1.6%, and their lowest optical modes by up to 7%, but in 39 whose first cell had forces of over 0.04 eV/Å it moved the entropy by up to 6%, and in 17 of those a low mode by 10 to 58%. ", "For a random 30 early molecules of over 35 atoms, a longer search of the gas's shapes, from another seed, gained at most 0.6 kJ/mol (0.3% of the static energy). "], "spin": {"net_unpaired_electrons": "2", "about": "The lowest that was found in r²SCAN, for the molecule in its starting shape. It's held in both phases, with the crystal's molecules parallel.", "others_in_kJ_per_mol_above_it": {"4": 147, "0": 160}}, "sublimation": [{"change": "Cr(CH2SiMe3)4, crystal → Cr(CH2SiMe3)4, gas", "static_energy_kJ_per_mol": {"rev-vdW-DF2": 110.1, "r²SCAN-D4": 92.7, "r²SCAN+rVV10": 104.8, "PBE0-D4": 94.5, "range": "17.4 kJ/mol, 17% of their mean size"}, "enthalpy_at_298_K_kJ_per_mol_guessed_as_2RT_less": {"rev-vdW-DF2": 105.1, "r²SCAN-D4": 87.7, "r²SCAN+rVV10": 99.9, "PBE0-D4": 89.6, "range": "17.4 kJ/mol, 18% of their mean size"}}], "parts_of_the_first_static_energy_kJ_per_mol": {"parting_the_rigid_molecules_in_rev-vdW-DF2": 136.3, "their_relaxing_in_the_gas_in_rev-vdW-DF2": -26.2, "the_D4_term_of_r²SCAN-D4": 87.4, "the_D4_term_of_PBE0-D4": 138.7}, "in_rev-vdW-DF2": {"mean_bonds_Å": {"measured": {"Cr–C": 1.963}, "relaxed_crystal": {"Cr–C": 1.99}, "gas": {"Cr–C": 1.98}}, "crystal": {"density_g_per_cm3": 1.076, "short_contacts_between_molecules_Å": {"C···H": 2.69, "H···H": 2.25, "Si···H": 3.37}, "space_group": "C2/c", "hall_symbol": "-C 2yc", "cell_Å_and_degrees": [17.912, 8.888, 17.642, 90.0, 118.264, 90.0], "fractional_sites": "Cr 0.5000 0.4186 0.7500; Si 0.4155 0.2596 0.5496; Si 0.3643 0.7007 0.7324; C 0.8735 0.9318 0.4794; C 0.8420 0.5981 0.4909; C 0.5231 0.2135 0.5614; C 0.3419 0.7130 0.6170; C 0.4167 0.8796 0.7907; C 0.2586 0.6851 0.7311; C 0.4167 0.2864 0.6563; C 0.4342 0.5369 0.7930; H 0.8056 0.9506 0.4583; H 0.4078 0.5349 0.5120; H 0.8808 0.9176 0.4212; H 0.3650 0.9908 0.5257; H 0.7781 0.6189 0.4831; H 0.8360 0.5835 0.4261; H 0.0551 0.6255 0.6100; H 0.0649 0.8126 0.5801; H 0.5170 0.1718 0.4998; H 0.3997 0.7306 0.6108; H 0.2986 0.8079 0.5850; H 0.3106 0.6103 0.5811; H 0.4197 0.8810 0.8546; H 0.3802 0.9792 0.7550; H 0.4820 0.8923 0.8009; H 0.2651 0.6875 0.7965; H 0.2259 0.5798 0.6999; H 0.2170 0.7792 0.6942; H 0.4251 0.1756 0.6885; H 0.3541 0.3304 0.6445; H 0.3954 0.4451 0.7995; H 0.4806 0.5725 0.8589"}, "gas": {"Cr(CH2SiMe3)4": {"search": "The learned potential OrbMol-v2 relaxed 40 shaken starts, with any groups turned, and no other isomer tried. DFT relaxed the shape that it has in the crystal's start, and the potential's lowest. The second ended lower, by 1.2 kJ/mol.", "ligand_atoms_at_bonding_distance": "Cr has 4 C", "dipole_D_in_r²SCAN": 0.12, "structure_Å": "Cr -0.059 -0.081 0.116; Si 2.198 -1.754 1.966; Si -2.640 -2.158 -0.337; Si 1.299 0.916 -2.747; Si -0.826 3.042 1.059; C 3.307 -0.330 2.504; C 3.253 -3.312 1.806; C 0.895 -2.069 3.293; C -1.478 -3.329 -1.254; C -3.794 -3.210 0.724; C -3.681 -1.188 -1.572; C 0.832 2.085 -4.153; C 2.037 -0.655 -3.483; C 2.605 1.779 -1.693; C -2.649 2.604 0.848; C -0.285 4.079 -0.419; C -0.658 4.095 2.616; C 1.433 -1.372 0.290; C -1.704 -0.966 0.777; C -0.252 0.449 -1.781; C 0.267 1.517 1.239; H 4.068 -0.108 1.737; H 2.735 0.593 2.686; H 3.840 -0.583 3.435; H 2.641 -4.177 1.504; H 4.042 -3.181 1.048; H 3.742 -3.563 2.762; H 0.211 -2.883 3.003; H 0.286 -1.175 3.500; H 1.380 -2.367 4.237; H -0.860 -3.909 -0.549; H -0.796 -2.799 -1.939; H -2.057 -4.050 -1.854; H -3.226 -3.806 1.456; H -4.380 -3.908 0.103; H -4.503 -2.580 1.284; H -4.389 -0.526 -1.047; H -4.272 -1.869 -2.206; H -3.067 -0.561 -2.236; H 0.076 1.631 -4.813; H 1.712 2.335 -4.768; H 0.415 3.030 -3.767; H 2.954 -0.430 -4.053; H 1.324 -1.134 -4.174; H 2.298 -1.393 -2.708; H 2.216 2.706 -1.244; H 3.468 2.054 -2.323; H 2.982 1.142 -0.877; H -2.837 2.020 -0.067; H -3.251 3.526 0.784; H -3.029 2.022 1.704; H -0.369 3.532 -1.370; H 0.760 4.414 -0.313; H -0.914 4.980 -0.499; H -0.988 3.539 3.509; H -1.269 5.010 2.546; H 0.388 4.399 2.780; H 1.016 -2.292 -0.171; H 2.235 -1.005 -0.382; H -1.356 -1.483 1.695; H -2.388 -0.154 1.092; H -0.735 -0.407 -2.294; H -0.990 1.277 -1.758; H 0.191 1.122 2.274; H 1.326 1.795 1.066"}}}, "run_times": ["r²SCAN single point on a molecule, to choose its spin, in VASP, 3 runs (65 atoms): 128 to 232 s each on 16 vCPUs (AMD EPYC, Intel Xeon).", "rev-vdW-DF2 relaxation of a crystal and its cell in VASP (130 atoms): 4,794 s on 16 vCPUs (AMD EPYC).", "single points on a crystal, up to r²SCAN+rVV10, in VASP (130 atoms): 1,109 s on 16 vCPUs (AMD EPYC).", "single points on a crystal, up to PBE0, in VASP (130 atoms): 5,893 s on 16 vCPUs (Intel Xeon).", "rev-vdW-DF2 single point on a molecule in its crystal's shape, in VASP (65 atoms): 365 s on 16 vCPUs (AMD EPYC).", "a search of a molecule's shapes, with the learned potential OrbMol-v2 (65 atoms): 198 s on 8 vCPUs (AMD EPYC).", "rev-vdW-DF2 relaxation of a molecule in VASP, 2 runs (65 atoms): 1,779 to 5,306 s each on 16 vCPUs (AMD EPYC, Intel Xeon).", "single points on a molecule, up to r²SCAN+rVV10, in VASP (65 atoms): 1,218 s on 16 vCPUs (AMD EPYC).", "single points on a molecule, up to PBE0, in VASP (65 atoms): 970 s on 16 vCPUs (Intel Xeon)."]}